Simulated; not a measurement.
{"formula": "Eu2CuTe4", "space_group": "P-4m2", "property": "relaxed structure and formation energy", "method": {"name": "r²SCAN+rVV10", "program": "dft"}, "notes": ["A learned potential took the relaxation's first steps, and DFT finished it. No distortion of lower symmetry was looked for, except any that an order of spins or orbitals brings, so the crystal may be unstable against one.", "The values with spin–orbit coupling rest on a further run, with no atom moved and the spins started along c. All the others leave it out.", "The hull is built from a list of measured and predicted phases of these elements, in the same method. Most of those were relaxed by a learned potential and then loosely by DFT, which in a few left the potential's cell as it was.", "In our tests the cohesive energies of 22 transition metals missed by 0.4 eV per atom on average, and a compound carries its elements' errors in proportion.", "The states at the Fermi level are averaged over about 0.1 eV.", "A label such as Te1 counts that element's sites, in the structure's order.", "Our list of phases has no other structure of this formula, so none was compared.", "The relaxed crystal is itself among the listed phases, one from the Materials Project.", "r²SCAN puts Eu's filled 4f levels too high, which narrows the gap of a compound of divalent Eu or closes it, and its volume can be 5% too small."], "caution": "Some of these results are doubtful; see the notes after them.", "values": {"formation_energy_eV_per_atom": -1.182, "energy_above_hull_meV_per_atom": 0, "cohesive_energy_eV_per_atom": 3.89, "band_gap_eV": 0.0, "states_at_fermi_level_per_eV_per_atom": 0.67, "unenhanced_sommerfeld_coefficient_mJ_per_K2_per_mol_of_atoms": 1.58, "density_g_per_cm3": 7.46, "volume_Å3_per_atom": 27.92, "magnetic_order": "ferromagnetic", "kind_of_order_is_decided_in_this_method": true, "net_moment_μB_per_formula_unit": 13.44, "formation_energy_with_spin_orbit_eV_per_atom": -1.183, "band_gap_with_spin_orbit_eV": 0.0, "states_at_fermi_level_with_spin_orbit_per_eV_per_atom": 0.8, "dimensions_of_bonding": 3, "is_polar": false, "nearest_neighbours_Å": {"Cu–Te": 2.62, "Te–Te": 3.15, "Eu–Cu": 3.24}, "neighbours": {"Eu": "2 Cu at 3.24 Å and 9 Te (4 at 3.30, 4 at 3.40 and 1 at 3.72 Å)", "Cu": "4 Te at 2.62 Å and 4 Eu at 3.24 Å [CuTe₄ tetrahedron, angles 106 to 117°]", "Te1": "4 Te at 3.15 Å and 4 Eu at 3.40 Å", "Te2": "4 Te at 3.15 Å and 4 Eu at 3.40 Å", "Te3": "2 Cu at 2.62 Å (117° apart) and 5 Eu (4 at 3.30 and 1 at 3.72 Å)"}, "lowest_mixture_of_other_formulas": [{"formula": "EuTe2", "space_group": "P4/nmm", "share_of_atoms": 0.514, "formation_energy_eV_per_atom": -1.341, "structure_is_by_analogy": true}, {"formula": "Cu5Te4", "space_group": "Pmm2", "share_of_atoms": 0.257, "formation_energy_eV_per_atom": -0.076, "structure_is_from": "our own calculations"}, {"formula": "EuTe", "space_group": "Fm-3m", "share_of_atoms": 0.229, "formation_energy_eV_per_atom": -1.973, "structure_is_from": "the Materials Project"}], "energy_above_that_mixture_meV_per_atom": -22}, "structure": {"cell": {"a": 4.461, "c": 9.821}, "sites": [["Eu", "2g", 0, 0.5, 0.2387], ["Cu", "1a", 0, 0, 0], ["Te", "1c", 0.5, 0.5, 0.5], ["Te", "1d", 0, 0, 0.5], ["Te", "2g", 0, 0.5, 0.8602]], "relaxed_in": "r²SCAN+rVV10", "before_relaxation": {"source": "a calculated one from the Materials Project", "space_group": "P-4m2", "cell": {"a": 4.48, "c": 9.986}, "sites": [["Eu", "2g", 0, 0.5, 0.2388], ["Cu", "1a", 0, 0, 0], ["Te", "1c", 0.5, 0.5, 0.5], ["Te", "1d", 0, 0, 0.5], ["Te", "2g", 0, 0.5, 0.861]]}}, "notes_on_the_results": {"notes": ["Through its 9 Te, Eu shares faces with 4 Eu and 2 Cu, edges with 8 Eu, and corners with 4 Eu and 4 Cu. Through its 4 Te, Cu shares faces with 4 Eu, and corners with 8 Eu and 4 Cu (Cu–Te–Cu 117°).", "The formation energy is relative to distorted bcc Eu (antiferromagnetic in r²SCAN+rVV10), fcc Cu and trigonal Te.", "r²SCAN+rVV10 can choose the wrong magnetic order in a metal."], "on_the_method": {"known_error": "On compounds with a large volume per atom in our tests, it missed measured formation enthalpies by 0.06 eV per atom and volumes by 1.7% on average. Its competing phases and elements may have used any of our builds. Put on one zero, their energies agreed within 0.13 meV per atom in nine of ten, but about one magnetic run in fifty ended in another state."}}, "run_times": {"relaxation_and_ground_state": ["r²SCAN+rVV10 single point, 2 runs (7 atoms, spin-polarised): 21 s (75 k-points) and 50 s (256 k-points, light settings) on 4 vCPUs (Intel Xeon).", "r²SCAN+rVV10 single point, 10 runs (spin-polarised): from 13 s (14 atoms, 128 k-points, light settings) to 50 s (28 atoms, 64 k-points, light settings) on 16 vCPUs (Intel Xeon), summing to 5.4 min.", "r²SCAN+rVV10 relaxation, 5 runs (spin-polarised): from 34 s (7 atoms, 196 k-points, 4 steps) to 70 s (7 atoms, 512 k-points, 4 steps) on 16 vCPUs (Intel Xeon), summing to 3.9 min.", "r²SCAN+rVV10 single point with band energies (7 atoms, 512 k-points, bands at 126 k-points, spin-polarised): 34 s on 16 vCPUs (Intel Xeon).", "r²SCAN+rVV10 single point with density of states (7 atoms, 147 k-points, 1,176-point k-mesh for the density of states, spin-polarised): 52 s on 16 vCPUs (Intel Xeon).", "r²SCAN+rVV10+SOC single point with density of states (7 atoms, 147 k-points, 1,176-point k-mesh for the density of states): 71 s on 16 vCPUs (Intel Xeon).", "Together these used 3.3 vCPU-hours."]}}